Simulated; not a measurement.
{"formula": "Ca3SiO", "space_group": "Imma", "property": "point defect", "of": {"defect": "interstitial H"}, "method": {"name": "DD-RSH-CAM supercell at one k-point, with the atoms held where r²SCAN left them after a search in PBEsol, and corrected for its size", "program": "VASP 6.6.1, with our DFT code for the band gap and the permittivities, and pydefect 0.10.1 for the correction", "known_error": "Hydrogen's levels were 0.13 eV from measured ones on average in eight semiconductors."}, "notes": ["Those differ slightly, which adds to the error of any difference between the runs, and can by itself fail a check.", "Only its likeliest places were calculated, so a lower one may have been missed. Only the nearest neighbours are listed, so longer bonds may be left out.", "The remaining notes are on the crystal's structure and ground state.", "A measured crystal that otherwise matches it is reported with a distortion to a lower symmetry, which the calculated one lacks."], "caution": "Some of these results are doubtful; see the notes after them.", "structure": {"cell": {"a": 6.636, "b": 9.387, "c": 6.659}, "sites": [["Ca", "4e", 0, 0.25, 0.0361], ["Ca", "8g", 0.25, 0.5184, 0.25], ["Si", "4e", 0, 0.25, 0.501], ["O", "4a", 0, 0, 0]], "relaxed_in": "r²SCAN", "starting_structure": "a calculated one from the Materials Project"}, "values": {"host_band_gap_eV": 0.5, "stable_charges": [1, 0], "transition_levels": [{"charges": "+1/0", "above_valence_band_eV": 0.5, "below_conduction_band_eV": 0.0, "kind": "shallow donor"}]}, "ground_state": {"method": "r²SCAN", "program": "our DFT code", "energy_above_hull_meV_per_atom": 0, "magnetic_order": "none"}, "notes_on_the_results": {"notes": ["Charges from +1 to −1 were calculated, in a supercell of 60 atoms whose images lie 11.5 Å apart. There, at one mean-value k-point, away from Γ, VASP relaxed twelve defect structures with PBEsol, and then, with r²SCAN, the best at each charge that the defect held. A relaxation stops, often at its first step in the second functional, once it is predicted to gain under 4 meV more in the first or 8 meV in the second, and that gain is counted. One that runs out of steps may have up to 50 meV left. The size correction (after Kumagai and Oba) uses a static permittivity of 28 to 32 by axis, from our DFT code's perturbation theory with r²SCAN. That functional gives this crystal a direct gap of only 0.30 eV, so the permittivity is a rough one, from a coarse k-mesh that avoids the points of high symmetry.", "VASP then ran DD-RSH-CAM on three of the defect's structures and on the perfect cell, with the atoms held. Those are the states that were stable in r²SCAN or might become so, and the hybrid hasn't tested any other charge. The valence-band top is the perfect cell's highest level, moved by r²SCAN's step from its k-point to the true top, and the gap of 0.5 eV is DD-RSH-CAM's by our DFT code. DD-RSH-CAM's share of exact exchange falls from 100% at short range to 7% at long range, which is the inverse of the crystal's electronic permittivity, and is half way between at 0.4 Å.", "As the Fermi level rises through the gap, the defect's charge goes from +1 to 0. (+1/0) is shallow: no deeper state of its electron was found, and a hydrogen-like model with a calculated band mass of 0.17 free-electron masses binds it by under 0.01 eV. No negative state was found to be stable in the gap (though the crossing (+1/−1) lies only 0.04 eV inside the conduction band).", "Counting from the valence-band top, the study from r²SCAN's energies, in HSE06's gap of 0.6 eV, has (+1/−1) at 0.56 eV. That puts (+1/−1) 0.03 eV below HSE06's conduction-band bottom.", "At a charge of +1, it has 1 Si at 1.59 Å.", "A shallow level's depth isn't the hybrid's own, since the model takes its mass and permittivity from the study in r²SCAN. In our tests on nine oxides of Zn, Cd or main-group metals, DD-RSH-CAM's gap was always wider than the measured one, by 0.7 eV on average. So this gap may be too wide, and levels may lie nearer one edge or both than is given.", "The remaining notes are on the crystal's structure and ground state.", "In r²SCAN, a gap as narrow as this crystal's is often half the real one, or less."]}, "run_times": {"this_property": ["Our DFT code, r²SCAN DFPT permittivity and Born charges with their ground state (10 atoms, 192 k-points, 2,592-point k-mesh for the density and further k-points of its own for the field's response): 2.2 min on 16 vCPUs (AMD EPYC).", "Our DFT code, RPA@r²SCAN dielectric matrix at one q-point with its ground state (10 atoms, 4 k-points, 865 empty bands, 150 eV screening cutoff): 13 s on 16 vCPUs (AMD EPYC).", "Our DFT code, DD-RSH-CAM single point (10 atoms, 4×4×4 k-mesh): 35 s on 16 vCPUs (AMD EPYC).", "Our DFT code, r²SCAN single point (10 atoms, 48 k-points): 4 s on 4 vCPUs (AMD EPYC).", "Our DFT code, HSE06 single point (10 atoms, 4×4×4 k-mesh): 19 s on 16 vCPUs (AMD EPYC).", "Our DFT code, r²SCAN single point with band energies (10 atoms, 108 k-points, bands at 4 k-points): 10 s on 4 vCPUs (AMD EPYC).", "Our DFT code, r²SCAN DFPT permittivity and Born charges with their ground state (10 atoms, 48 k-points): 64 s on 16 vCPUs (AMD EPYC).", "Our DFT code, r²SCAN DFPT Γ-point phonons with their ground state (10 atoms, 48 k-points): 5.3 min on 16 vCPUs (AMD EPYC).", "pydefect, finite-size charge corrections, 14 runs: 1 to 3 s each on 4 vCPUs (AMD EPYC), summing to 23 s.", "Its runs, timed or not, include those on the perfect crystal, and the semilocal search for the defect's structures."]}}